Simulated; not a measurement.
{"formula": "KCu2P", "space_group": "I4_1/amd", "property": "spin–orbit splittings at the band edges", "method": {"name": "r²SCAN with spin–orbit coupling", "program": "dft", "known_error": "In our tests on 11 semiconductors with no atom heavier than tellurium, r²SCAN's split-off energies were typically 5% under the measured ones (in Carrier and Wei, arXiv:cond-mat/0403409), while its gaps are usually too narrow, and its spin splittings have had only one test against measurement (Sakano et al., arXiv:1205.3005)."}, "notes": ["The bands, and so the gap, were made self-consistent with spin–orbit coupling, with no atom moved.", "The crystal has an inversion, which with time reversal keeps every level twofold, so no band's spins are split."], "caution": "The crystal's structure or ground state is in some doubt; see the notes after the results.", "values": {"r²SCAN_gap_without_the_coupling_eV": 0.81, "r²SCAN_gap_with_the_coupling_eV": 0.8, "valence_top_at": "Γ", "conduction_bottom_at": "Γ", "valence_spin_splitting_meV": 0, "valence_spin_splitting_coefficient_α_eV_Å": 0, "conduction_spin_splitting_meV": 0, "conduction_spin_splitting_coefficient_α_eV_Å": 0}, "structure": {"origin_choice": 2, "cell": {"a": 5.174, "c": 14.113}, "sites": [["K", "4a", 0, 0.75, 0.125], ["Cu", "8d", 0, 0, 0.5], ["P", "4b", 0, 0.25, 0.375]], "relaxed_in": "r²SCAN", "starting_structure": "a calculated one from the Alexandria database"}, "ground_state": {"method": "r²SCAN", "program": "dft", "energy_above_hull_meV_per_atom": 86, "magnetic_order": "none"}, "notes_on_the_results": {"notes": ["Without the coupling, neither edge is a threefold level that lies clear of the other bands, so no split-off energy is given.", "The remaining notes are on the crystal's structure and ground state.", "Another structure of this formula, one from our own calculations in space group Cmcm, lies 82 meV per atom below the crystal.", "At its size, the gap in r²SCAN is typically 20 to 40% too narrow, by our tests, and can be under half the real one."]}, "run_times": {"this_property": ["r²SCAN+SOC single point with band energies (8 atoms, 72 k-points, with a search for the band edges over many further k-points): 8 s on 16 vCPUs (Intel Xeon)."]}}